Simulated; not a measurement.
{"formula": "CsNa2", "space_group": "P6_3/mmc", "property": "optical response and colour of a metal", "method": {"name": "r²SCAN", "program": "dft", "known_error": "In our tests on 21 metals, its reflectance near 633 nm missed the measured one by 4 percentage points in the median, but by 19 to 28 in copper, TiN and AuAl₂, and in an earlier test by 38 in VN."}, "notes": ["The spectrum is that of independent particles, without local fields or spin–orbit coupling. The free electrons' damping isn't calculated, but taken as 0.1 eV. The transitions between bands are smeared by 0.1 eV, and their lifetimes, which would smooth peaks and dips, are left out.", "A reflectance is a flat surface's at normal incidence, and the colour is that of its mirror reflection in daylight. They and ε are means over polarisations. The film is free-standing and has that mean ε, and the sunlight is AM1.5G. The sphere is far smaller than the wavelength, and a value for a range is a mean over photon energy. The dip is the lowest clear local minimum from 390 to 750 nm, and its place is only rough.", "The lowest plasmon is taken as the first energy at which ε₁ rises through zero with an ε₂ under 2, or under 5 if that zero is sharp. The strongest peak of energy loss can lie far higher."], "structure": {"cell": {"a": 7.865, "c": 13.108}, "sites": [["Cs", "4f", "1/3", "2/3", 0.0613], ["Na", "2a", 0, 0, 0], ["Na", "6h", 0.8365, 0.673, 0.25]], "relaxed_in": "r²SCAN", "starting_structure": "a calculated one from the Materials Project"}, "values": {"unscreened_plasma_energy_of_free_electrons_eV": 2.77, "least_unscreened_plasma_energy_over_polarisations_eV": 2.68, "polarisation_of_plasmon_and_onset": "none, as they are those of the mean ε", "lowest_plasmon_eV": 4.42, "interband_onset_eV": null, "width_of_clear_window_above_plasmon_eV": 8.24, "reflectance_percent": {"450 nm": 72, "550 nm": 72, "633 nm": 75, "650 nm": 75}, "permittivity_at_633_nm": {"ε1": -4.9, "ε2": 2.0}, "dip_in_reflectance": {"wavelength_nm": 390, "reflectance_percent": 61}, "interband_ε2": {"0.5 eV": 37, "0.75 eV": 25, "1 eV": 13, "1.25 eV": 6.3, "1.5 eV": 3.5, "2 eV": 1.8, "3 eV": 0.63, "5 eV": 0.18}, "plasmonic_quality_−ε1/ε2_at_633_nm": 2.4, "colour_CIELAB": {"L*": 88, "a*": 1, "b*": 1, "C*": 2}, "sunlight_absorbed_by_an_opaque_piece_percent": 25, "daylight_through_a_10_nm_film_percent": 80, "width_of_hyperbolic_range_eV": 0.0, "absorption_of_a_small_sphere_in_water_um2_per_um3": {"400 to 700 nm": 103, "700 to 1350 nm": 12}, "mean_interband_ε2_from_800_to_2500_nm": 15}, "ground_state": {"method": "r²SCAN", "program": "dft", "energy_above_hull_meV_per_atom": 2, "magnetic_order": "none"}, "notes_on_the_results": {"notes": ["The free electrons' plasma energy is 2.77 eV (2.8 across c and 2.7 along c). With the transitions between bands, the lowest plasmon lies at 4.42 eV, where the mean ε₁ rises through zero and ε₂, with the free electrons' part, is 0.20.", "The mean ε₂ of the transitions between bands is already over 1 at 0.3 eV, the lowest energy that is looked at, so no onset is given. But it falls under 1 higher up. Counting only energies below 5 eV, it stays there longest from 2.59 eV, and that stretch ends at 12.66 eV. It stays under 1 from the plasmon up to 12.66 eV, which is a clear window of 8.24 eV.", "Between 0.5 and 5 eV, a small sphere of it in water absorbs with its most prominent peak at 2.37 eV, where its cross-section for each volume is 178 μm² per μm³ and ε is −3.2 + 1.3i. The sphere's plasmon needs ε₁ near −3.5 and a small ε₂."]}, "run_times": {"this_property": ["r²SCAN single point with independent-particle optics (12 atoms, 144 k-points, 177 empty bands): 36 min on 4 vCPUs (AMD EPYC)."]}}